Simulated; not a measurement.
{"formula": "CuCrZrS4", "space_group": "Imma", "property": "refractive index and optical absorption", "method": {"name": "r²SCAN by independent particles, moved to HSE06's gap, without excitons, local fields, phonons or spin–orbit coupling", "program": "dft", "known_error": "We have no test on magnets, and in our tests on 54 other crystals with direct gaps over 1.2 eV, it missed the refractive index measured below the gap by 3% on average."}, "notes": ["HSE06 can open a false gap in a magnetic chalcogenide, pnictide or intermetallic compound of V, Cr, Fe, Co or Ni that is really a metal, or make a real gap far too wide: in one of our tests three times the measured one.", "The onsets share the error of HSE06's gap. In our tests on 44 magnetic insulators of 3d metals, HSE06 missed the measured gap, mostly an edge of absorption, by 0.7 eV on average, and was usually too wide.", "The remaining notes are on the crystal's structure and ground state.", "r²SCAN can choose the wrong magnetic order, or give one to a crystal that really has none."], "caution": "Some of these results are doubtful; see the notes after them.", "values": {"refractive_index_at_long_wavelengths": 3.27, "electronic_permittivity": 10.7, "refractive_index_at_589_nm": 3.76, "refractive_index_at_589_nm_by_polarisation": {"along a": 4.04, "along b": 3.4, "along c": 3.83}, "birefringence_at_long_wavelengths": 0.175, "birefringence_at_589_nm": 0.631, "abbe_number": null, "onset_of_direct_absorption_at_1_per_μm_eV": 0.92, "onset_above_band_gap_eV": 0.04, "onset_of_direct_absorption_at_10_per_μm_eV": 1.89, "direct_absorption_at_589_nm_per_μm": 14, "efficiency_of_an_ideal_solar_cell_0.5_μm_thick_by_direct_absorption_percent": 27.6}, "structure": {"cell": {"a": 7.245, "b": 7.204, "c": 10.112}, "sites": [["Cu", "4e", 0, 0.25, 0.6203], ["Cr", "4a", 0, 0, 0], ["Zr", "4c", 0.25, 0.25, 0.25], ["S", "8h", 0, -0.0006, 0.7581], ["S", "8i", 0.2291, 0.25, 0.9977]], "relaxed_in": "r²SCAN", "starting_structure": "a calculated one from the Materials Project"}, "ground_state": {"method": "r²SCAN", "program": "dft", "energy_above_hull_meV_per_atom": 0, "magnetic_order": "antiferromagnetic"}, "notes_on_the_results": {"notes": ["Every transition is moved up by 0.57 eV, which makes the least direct gap 0.88 eV, as in HSE06. That is also its band gap.", "The transition across r²SCAN's least direct gap is weak: its Kane energy 2|p|²/m is 0.36 eV, as a mean over polarisations (0.21 along a, 0.00 along b and 0.87 along c). That is summed over the 2 transitions within about 0.03 eV of the lowest. The first transition at that point whose mean Kane energy is 1 eV or more lies 1.74 eV higher.", "Some polarisation reaches 1 per μm at 0.89 eV, and at 1.07 eV all of them do, a spread of 0.18 eV. By axis, it is first reached at 1.07 eV along a, 0.92 eV along b and 0.89 eV along c.", "Up to 8 eV, the mean ε₂, smoothed by 0.1 eV, has peaks of 12 at 3.0 eV and 7.5 at 5.9 eV.", "Light of 589 nm lies above the direct gap, so the index there is the real part of a complex one, which we haven't tested and which can change fast with the wavelength. The mean index rises by 0.2301 from 656 to 486 nm, for an Abbe number of 12.0, which doesn't count, since the crystal absorbs at or near those wavelengths.", "Sunlight (AM1.5G) offers 52.1 mA/cm² above the band gap of 0.88 eV, of which a film 500 nm thick on a mirror, with no reflection at its front, absorbs 50.9. With only the radiative loss of a perfect absorber with that gap, a film's efficiency would be 27.6%. That is as uncertain as the absorption near the edge.", "The shift exceeds the gap that it corrects, so the strength of the absorption near the edge is uncertain. Where that absorption is strong, the index is uncertain too, even at long wavelengths. In a magnet one shift for all transitions is crude, and those within an ion's own shell, which colour many such crystals, are missing.", "The remaining notes are on the crystal's structure and ground state.", "Without a U, the gap in r²SCAN of a compound with moments on an open d shell can be several times too narrow."]}, "run_times": {"this_property": ["HSE06 single point with band energies (28 atoms, 18 k-points, bands at 3 k-points, spin-polarised): 92 s on 16 vCPUs (AMD EPYC).", "HSE06 single point with band energies (28 atoms, 18 k-points, bands at 3 k-points, spin-polarised): 60 s on 32 vCPUs (AMD EPYC).", "PBEsol+U single point, 6 runs (28 atoms, 4 k-points, spin-polarised): 16 to 32 s each on 4 vCPUs, summing to 2.2 min.", "PBEsol+U search for the lowest filling of the orbitals (28 atoms, 4 k-points, spin-polarised, light settings): 16 s on 4 vCPUs (Intel Xeon Platinum 8488C).", "r²SCAN single point with independent-particle optics (28 atoms, 192 k-points, 281 bands, k·p interpolation between the k-points, spin-polarised): 3.9 min on 16 vCPUs (AMD EPYC).", "r²SCAN single point with independent-particle optics (28 atoms, 192 k-points, 1 k-point for the optics, 74 empty bands, spin-polarised): 2.6 min on 16 vCPUs (AMD EPYC).", "Together these used 2.8 vCPU-hours."]}}